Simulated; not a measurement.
{"formula": "C4H8ClLiO2", "space_group": "P2_12_12_1", "property": "dielectric response", "method": {"name": "r²SCAN perturbation theory for the field, and r²SCAN+rVV10 finite displacements for the vibrations, at 0 K", "program": "dft"}, "notes": ["Harmonic stretches of bonds to H lie several per cent above the real ones.", "Any group that turns in the real crystal, and would add to the static permittivity, is held here in one orientation.", "The indices and the reflectance, at normal incidence, hold well below the gap and above the vibrations, and the polarisability is by Clausius and Mossotti's relation. A single permittivity is a mean over directions, and the single index and the reflectance follow from the mean electronic permittivity. The principal indices are listed lowest first, and the birefringence is their spread.", "Tensors have x along a and y in the plane of a and b, and a Born tensor is that of the atom at its site's listed position, with a row for each direction of the field. An element's sites are numbered in the structure's order.", "The listed frequencies are harmonic, at Γ and transverse, with each degenerate set given once. Stability away from Γ wasn't calculated.", "The static permittivity is for a cell that keeps its shape, so it leaves out any part from a piezoelectric strain.", "The remaining notes are on the crystal's structure and ground state.", "The gap in r²SCAN+rVV10 is typically 20 to 30% too narrow, by our tests."], "caution": "Some of these results are doubtful; see the notes after them.", "structure": {"cell": {"a": 7.114, "b": 7.437, "c": 11.359}, "sites": [["Li", "4a", 0.1393, 0.1226, 0.0366], ["H", "4a", -0.0037, 0.0333, 0.4706], ["H", "4a", 0.0391, 0.3333, 0.6042], ["H", "4a", 0.033, 0.8536, 0.6781], ["H", "4a", 0.0441, 0.2429, 0.4002], ["H", "4a", 0.0775, 0.5253, 0.2468], ["H", "4a", 0.0791, 0.0583, 0.7555], ["H", "4a", 0.0978, 0.8663, 0.2964], ["H", "4a", 0.1465, 0.6819, 0.8555], ["C", "4a", 0.0647, 0.0097, 0.2878], ["C", "4a", 0.0844, 0.1008, 0.4059], ["C", "4a", 0.1043, 0.8233, 0.8623], ["C", "4a", 0.1209, 0.9172, 0.7451], ["O", "4a", 0.1894, 0.0897, 0.2033], ["O", "4a", 0.2245, 0.9092, 0.9466], ["Cl", "4a", 0.1827, 0.6298, 0.4813]], "relaxed_in": "r²SCAN+rVV10", "starting_structure": "a measured one from the Crystallography Open Database"}, "values": {"static_permittivity": 3.43, "electronic_permittivity": 2.39, "ionic_permittivity": 1.04, "refractive_index": 1.54, "principal_refractive_indices": [1.536, 1.536, 1.563], "birefringence": 0.027, "reflectance_below_the_gap": 0.046, "electronic_polarisability_Å3_per_formula_unit": 11.3, "static_permittivity_tensor": [[3.18, 0, 0], [0, 3.29, 0], [0, 0, 3.82]], "electronic_permittivity_tensor": [[2.44, 0, 0], [0, 2.36, 0], [0, 0, 2.36]], "born_charges_e": [{"site": "Li", "mean": 1.03, "tensor": [[1.07, 0.04, -0.02], [0.04, 0.97, 0], [-0.03, 0.05, 1.05]]}, {"site": "H1", "mean": 0.09, "tensor": [[0.15, 0.01, 0.02], [0.04, 0.12, 0.04], [-0.04, 0.04, -0.01]]}, {"site": "H2", "mean": 0.05, "tensor": [[-0.09, 0.03, 0.02], [0.07, 0.16, -0.03], [-0.01, -0.01, 0.07]]}, {"site": "H3", "mean": 0.05, "tensor": [[0.03, -0.07, -0.07], [-0.06, 0.1, -0.03], [-0.02, -0.04, 0.04]]}, {"site": "H4", "mean": -0.02, "tensor": [[-0.01, 0.11, -0.07], [-0.01, -0.14, 0.01], [-0.04, -0.02, 0.08]]}, {"site": "H5", "mean": 0.04, "tensor": [[-0.1, -0.02, -0.03], [0.01, 0.12, 0.02], [-0.01, -0.01, 0.12]]}, {"site": "H6", "mean": -0.06, "tensor": [[-0.01, 0.12, 0.08], [-0.04, -0.21, -0.03], [0.04, 0, 0.05]]}, {"site": "H7", "mean": -0.01, "tensor": [[0.04, -0.01, 0.09], [0.12, -0.12, -0.06], [0.05, -0.01, 0.05]]}, {"site": "H8", "mean": 0.0, "tensor": [[0.07, -0.03, -0.04], [0.11, -0.11, -0.05], [0.01, -0.06, 0.03]]}, {"site": "C1", "mean": 0.49, "tensor": [[0.51, 0.18, -0.46], [0.17, 0.45, -0.18], [-0.29, -0.2, 0.52]]}, {"site": "C2", "mean": 0.5, "tensor": [[0.86, -0.14, 0.34], [-0.07, 0.37, 0.06], [0.14, 0.01, 0.26]]}, {"site": "C3", "mean": 0.47, "tensor": [[0.46, 0.21, 0.41], [0.17, 0.44, 0.17], [0.18, 0.17, 0.51]]}, {"site": "C4", "mean": 0.53, "tensor": [[0.91, -0.09, -0.33], [-0.02, 0.39, -0.02], [-0.16, 0.04, 0.3]]}, {"site": "O1", "mean": -1.04, "tensor": [[-1.33, -0.14, 0.05], [-0.14, -0.66, 0.14], [0.05, 0.14, -1.13]]}, {"site": "O2", "mean": -1.03, "tensor": [[-1.32, -0.13, -0.06], [-0.14, -0.79, -0.14], [-0.02, -0.21, -0.97]]}, {"site": "Cl", "mean": -1.09, "tensor": [[-1.22, -0.1, -0.04], [-0.04, -1.1, -0.03], [-0.04, -0.02, -0.96]]}], "infrared_active_frequencies_cm-1": [60, 62, 63, 71, 78, 83, 85, 94, 96, 99, 102, 114, 114, 118, 122, 129, 140, 143, 148, 152, 155, 163, 192, 197, 285, 296, 297, 302, 303, 304, 363, 370, 371, 385, 385, 401, 419, 437, 439, 455, 455, 459, 481, 495, 495, 501, 502, 507, 629, 631, 632, 841, 842, 845, 859, 860, 862, 879, 887, 893, 900, 904, 907, 1022, 1026, 1026, 1061, 1062, 1065, 1074, 1077, 1080, 1084, 1086, 1097, 1111, 1112, 1113, 1142, 1150, 1152, 1239, 1242, 1243, 1279, 1281, 1286, 1318, 1318, 1319, 1339, 1340, 1342, 1356, 1360, 1363, 1387, 1391, 1391, 1401, 1404, 1405, 1411, 1416, 1420, 1459, 1461, 1462, 1466, 1470, 1473, 1474, 1475, 1478, 1482, 1483, 1489, 2992, 2992, 2997, 3000, 3001, 3002, 3006, 3010, 3011, 3012, 3016, 3017, 3081, 3082, 3082, 3095, 3095, 3095, 3097, 3097, 3097, 3116, 3117, 3117], "permittivity_that_each_adds": [0.01, 0.13, 0.01, 0.03, 0.01, 0.01, 0.01, 0.0, 0.04, 0.03, 0.02, 0.01, 0.02, 0.0, 0.01, 0.12, 0.03, 0.0, 0.02, 0.01, 0.04, 0.0, 0.0, 0.01, 0.01, 0.01, 0.0, 0.01, 0.0, 0.0, 0.0, 0.03, 0.0, 0.0, 0.08, 0.07, 0.12, 0.02, 0.0, 0.0, 0.0, 0.0, 0.01, 0.0, 0.0, 0.0, 0.0, 0.0, 0.0, 0.0, 0.02, 0.0, 0.0, 0.0, 0.0, 0.0, 0.0, 0.02, 0.0, 0.01, 0.01, 0.0, 0.0, 0.0, 0.0, 0.0, 0.0, 0.0, 0.0, 0.01, 0.0, 0.0, 0.0, 0.01, 0.0, 0.0, 0.0, 0.01, 0.0, 0.0, 0.0, 0.0, 0.0, 0.0, 0.0, 0.0, 0.0, 0.0, 0.0, 0.0, 0.0, 0.0, 0.0, 0.0, 0.0, 0.0, 0.0, 0.0, 0.0, 0.0, 0.0, 0.0, 0.0, 0.0, 0.0, 0.0, 0.0, 0.0, 0.0, 0.0, 0.0, 0.0, 0.0, 0.0, 0.0, 0.0, 0.0, 0.0, 0.0, 0.0, 0.0, 0.0, 0.0, 0.0, 0.0, 0.0, 0.0, 0.0, 0.0, 0.0, 0.0, 0.0, 0.0, 0.0, 0.0, 0.0, 0.0, 0.0, 0.0, 0.0, 0.0], "other_optical_frequencies_cm-1": [46, 49, 81, 89, 96, 108, 115, 135, 170, 293, 300, 363, 403, 418, 459, 485, 494, 624, 845, 864, 879, 896, 1027, 1059, 1080, 1095, 1112, 1146, 1241, 1283, 1320, 1337, 1359, 1383, 1405, 1416, 1461, 1467, 1480, 1489, 2997, 3001, 3006, 3012, 3081, 3095, 3097, 3116], "highest_polar_longitudinal_frequency_cm-1": 3117}, "ground_state": {"method": "r²SCAN+rVV10", "program": "dft", "energy_above_hull_meV_per_atom": 194, "magnetic_order": "none"}, "notes_on_the_results": {"notes": ["Of the 1.04 that the ions add to the mean permittivity, 0.13 comes from the vibration at 62 cm⁻¹ (kinetic energy 36% C, 32% Cl and 23% O), 0.12 from that at 419 cm⁻¹ (84% Li and 11% Cl) and 0.12 from that at 129 cm⁻¹ (37% Cl, 35% C and 17% O). The polar vibrations' mean frequency, weighted by what each adds and taken over inverse squares, is 118 cm⁻¹.", "The lowest optical vibration's kinetic energy is 47% Cl, 23% C and 17% O, and the highest one's 91% H.", "The lowest vibration at Γ, at 46 cm⁻¹, is too near zero to tell whether the crystal would distort."], "on_the_method": {"known_error": "In our tests against measurements, in r²SCAN, electronic permittivities of main-group and closed-shell compounds were typically 4% too high (65 crystals), and static ones under 20 were 4% off (85, mostly measured at room temperature), but no tested crystal was molecular or hydrogen-bonded."}}, "run_times": {"this_property": ["r²SCAN+rVV10 finite-difference Γ-point phonons with their ground state (64 atoms, 18 k-points): 14 min on 16 vCPUs (Intel Xeon).", "r²SCAN DFPT permittivity and Born charges with their ground state (64 atoms, 18 k-points, further k-points of its own for the field's response): 13 s on 16 vCPUs (AMD EPYC).", "Together these used 3.8 vCPU-hours."]}}